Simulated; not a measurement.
{"formula": "Sm2O2(CN2)", "space_group": "P-3m1", "property": "barrier to an ion's migration", "of": {"ion": "O", "charge": -2, "mechanism": "interstitial", "path": "the easiest"}, "method": {"name": "a search for hops in the learned potential PET-OMat, which gave no path to be calculated in r²SCAN", "program": "UPET 0.3.1 and ASE 3.30", "known_error": "For insulators' own interstitials we have compared only four barriers with measurements, and plain r²SCAN was 0.2 to 0.4 eV too low for F in three fluorites, and 0.06 for Ag in AgBr."}, "notes": ["Within one search, any second potential only recalculates the energies, with no atom moved, and its figures aren't given here.", "The remaining notes are on the crystal's structure and ground state.", "Sm is calculated as trivalent, with its 4f electrons held in the core, so their moment and levels are left out. Its PAW file is pslibrary's, regenerated with an added f projector that was set by agreement with VASP.", "Sm's empty 4f level may really lie below the conduction band, and narrow the gap.", "The gap in r²SCAN is usually too narrow, unless a real 4f level lies inside it."], "values": {"barrier_eV": null}, "structure": {"cell": {"a": 3.828, "c": 8.269}, "sites": [["Sm", "2d", "1/3", "2/3", 0.3207], ["C", "1a", 0, 0, 0], ["O", "2d", "1/3", "2/3", 0.6031], ["N", "2c", 0, 0, 0.1485]], "relaxed_in": "r²SCAN", "starting_structure": "a calculated one from the Materials Project"}, "ground_state": {"method": "r²SCAN", "program": "our DFT code", "energy_above_hull_meV_per_atom": 0, "magnetic_order_without_4f_moments": "none"}, "notes_on_the_results": {"notes": ["No barrier is given, since in the learned potential PET-OMat the atoms round the interstitial rearrange too far for it to be followed from site to site. That rests on structures that the potential relaxed and DFT didn't."]}, "run_times": {"this_property": ["The learned potential PET-OMat, relaxations and nudged elastic bands for an interstitial's hops, unfinished (64 atoms): 96 s on 16 vCPUs (Intel Xeon)."]}}